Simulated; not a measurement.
{"formula": "La5Mg2Ru3", "space_group": "I2_13", "property": "optical response and colour of a metal", "method": {"name": "r²SCAN", "program": "dft", "known_error": "In our tests on 21 metals, its reflectance near 633 nm missed the measured one by 4 percentage points in the median, but by 19 to 28 in copper, TiN and AuAl₂, and in an earlier test by 38 in VN."}, "notes": ["The spectrum is that of independent particles, without local fields or spin–orbit coupling. The free electrons' damping isn't calculated, but taken as 0.1 eV. The transitions between bands are smeared by 0.1 eV, and their lifetimes, which would smooth peaks and dips, are left out.", "A reflectance is a flat surface's at normal incidence, and the colour is that of its mirror reflection in daylight. They and ε are means over polarisations. The film is free-standing and has that mean ε, and the sunlight is AM1.5G. The sphere is far smaller than the wavelength, and a value for a range is a mean over photon energy.", "r²SCAN misplaces the f levels of La, so the transitions from or to them are unreliable.", "The lowest plasmon is taken as the first energy at which ε₁ rises through zero with an ε₂ under 2, or under 5 if that zero is sharp. The strongest peak of energy loss can lie far higher. Over 8 eV ε₁ often grazes zero, so the plasmon can be many eV wide, and another zero could have counted. Its energy hasn't been tested against measurement."], "structure": {"cell": {"a": 10.067}, "sites": [["La", "8a", 0.1042, 0.1042, 0.1042], ["La", "12b", 0.4306, 0, 0.25], ["Mg", "8a", 0.2962, 0.2962, 0.2962], ["Ru", "12b", 0.8828, 0, 0.25]], "relaxed_in": "r²SCAN", "starting_structure": "a guess, made by putting other elements into another crystal's structure, and relaxing or resizing it with learned potentials"}, "values": {"unscreened_plasma_energy_of_free_electrons_eV": 1.48, "lowest_plasmon_eV": 10.93, "interband_onset_eV": null, "reflectance_percent": {"450 nm": 58, "550 nm": 56, "633 nm": 55, "650 nm": 55}, "permittivity_at_633_nm": {"ε1": 3.5, "ε2": 25}, "interband_ε2": {"0.5 eV": 64, "0.75 eV": 45, "1 eV": 36, "1.25 eV": 30, "1.5 eV": 33, "2 eV": 26, "3 eV": 17, "5 eV": 6.0}, "colour_CIELAB": {"L*": 80, "a*": 0, "b*": -1, "C*": 1}, "sunlight_absorbed_by_an_opaque_piece_percent": 42, "daylight_through_a_10_nm_film_percent": 18, "absorption_of_a_small_sphere_in_water_um2_per_um3": {"400 to 700 nm": 12, "700 to 1350 nm": 4.1}, "mean_interband_ε2_from_800_to_2500_nm": 39}, "ground_state": {"method": "r²SCAN", "program": "dft", "energy_above_hull_meV_per_atom": 0, "magnetic_order": "none"}, "notes_on_the_results": {"notes": ["The mean ε₁ first rises through zero at 2.36 eV, but with an ε₂ of 22 that is too damped to count as a plasmon. The lowest zero that is sharp, or has little loss, is the plasmon at 10.93 eV.", "The mean ε₂ of the transitions between bands is already over 1 at 0.3 eV, the lowest energy that is looked at, so no onset is given. A clear window, in which it stays under 1 just above the plasmon, is looked for only where the plasmon lies under 5 eV.", "The absorption of a small sphere of it in water has no strong, clear peak between 0.5 and 5 eV, but rises to 81 μm² per μm³ by 5 eV. The sphere's plasmon needs ε₁ near −3.5 and a small ε₂."]}, "run_times": {"this_property": ["r²SCAN single point with independent-particle optics (20 atoms, 5×5×5 k-mesh, 415 bands, k·p interpolation between the k-points): 7.9 min on 4 vCPUs (Intel Xeon)."]}}